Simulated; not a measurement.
{"formula": "KTlCoCl4", "space_group": "P2_1/m", "property": "relaxed structure and formation energy", "method": {"name": "r²SCAN+U+rVV10 (U = 2.3 eV on Co)", "program": "our DFT code", "known_error": "On oxides and halides with a U in our tests, it missed measured formation enthalpies by 0.03 eV per atom and volumes by 2% on average. Its competing phases and elements may have used any of our builds. Put on one zero, their energies agreed within 0.13 meV per atom in nine of ten, but about one magnetic run in fifty ended in another state."}, "notes": ["A learned potential took the relaxation's first steps, and DFT finished it. No distortion of lower symmetry was looked for, except any that an order of spins or orbitals brings, so the crystal may be unstable against one.", "The values with spin–orbit coupling rest on a further run, with no atom moved and the spins started along c. All the others leave it out. In our tests on six compounds, our DFT code and VASP differed by 0.01 eV per atom on average in the coupling's effect on the formation energy.", "The hull is built from a list of measured and predicted phases of these elements, in the same method. Most of those were relaxed by a learned potential and then loosely by DFT, which in a few left the potential's cell as it was.", "The energies of the metals with a U, and of O₂, F₂ and Cl₂, each have a shift that is fitted to measured formation enthalpies.", "A label such as Cl1 counts that element's sites, in the structure's order.", "The formation energy is relative to bcc K, hcp Tl, Co's fitted energy and Cl₂'s fitted energy.", "Our list of phases has no other structure of this formula, so none was compared.", "Its gap is called direct or indirect in the zone of the magnetic cell, which is twice as large as the crystal's primitive cell and folds its bands.", "In our tests on five chlorides and bromides, the gap in r²SCAN with a U was up to 1.5 eV too narrow.", "r²SCAN+U+rVV10 can choose the wrong magnetic order, or give one to a crystal that really has none."], "caution": "Some of these results are doubtful; see the notes after them.", "values": {"formation_energy_eV_per_atom": -1.426, "energy_above_hull_meV_per_atom": 16, "band_gap_eV": 3.35, "gap_is_direct": false, "least_direct_gap_eV": 3.37, "density_g_per_cm3": 3.81, "volume_Å3_per_atom": 27.66, "magnetic_order": "antiferromagnetic", "kind_of_order_is_decided_in_this_method": true, "net_moment_μB_per_formula_unit": 0.0, "formation_energy_with_spin_orbit_eV_per_atom": -1.4, "band_gap_with_spin_orbit_eV": 3.33, "dimensions_of_bonding": 3, "is_polar": false, "nearest_neighbours_Å": {"Co–Cl": 2.26, "K–Cl": 3.1, "Tl–Cl": 3.12}, "neighbours": {"K": "8 Cl at 3.10 to 3.56 Å", "Tl": "9 Cl at 3.12 to 3.69 Å and 1 Co at 3.56 Å", "Co": "4 Cl (3 at 2.26 and 1 at 2.29 Å) [CoCl₄ tetrahedron, angles 103 to 114°]", "Cl1": "1 Co at 2.29 Å, 1 K at 3.17 Å and 4 Tl (1 at 3.24, 1 at 3.56 and 2 at 3.69 Å)", "Cl2": "1 Co at 2.26 Å, 3 K (1 at 3.10 and 2 at 3.56 Å) and 1 Tl at 3.12 Å", "Cl3": "1 Co at 2.26 Å, 2 Tl at 3.18 and 3.40 Å and 2 K at 3.23 and 3.24 Å"}, "shortest_distances_of_other_pairs_Å": {"K–Co": 3.85}, "lowest_mixture_of_other_formulas": [{"formula": "KCoCl3", "space_group": "Pnma", "share_of_atoms": 0.714, "formation_energy_eV_per_atom": -1.556, "structure_is_by_analogy": true}, {"formula": "TlCl", "space_group": "Pm-3m", "share_of_atoms": 0.286, "formation_energy_eV_per_atom": -1.158, "structure_is_from": "the Materials Project"}], "energy_above_that_mixture_meV_per_atom": 16}, "structure": {"cell": {"a": 6.647, "b": 6.922, "c": 8.994, "beta": 110.65}, "sites": [["K", "2e", 0.1918, 0.25, 0.4139], ["Tl", "2e", 0.3188, 0.25, 0.969], ["Co", "2e", 0.7115, 0.25, 0.7827], ["Cl", "2e", 0.8835, 0.25, 0.0527], ["Cl", "2e", 0.9376, 0.25, 0.6447], ["Cl", "4f", 0.5133, 0.494, 0.2877]], "relaxed_in": "r²SCAN+U+rVV10 (U = 2.3 eV on Co)", "before_relaxation": {"source": "a calculated one from the Alexandria database", "space_group": "P2_1/m", "cell": {"a": 7.008, "b": 7.215, "c": 8.998, "beta": 109.4}, "sites": [["K", "2e", 0.2113, 0.25, 0.4239], ["Tl", "2e", 0.3019, 0.25, 0.9617], ["Co", "2e", 0.7227, 0.25, 0.7887], ["Cl", "2e", 0.8898, 0.25, 0.0515], ["Cl", "2e", 0.9298, 0.25, 0.6424], ["Cl", "4f", 0.4876, 0.5038, 0.2745]]}}, "notes_on_the_results": {"notes": ["Through its 9 Cl, Tl shares faces with 2 Tl and 1 Co, edges with 2 Tl and 3 Co, and corners with 4 Tl. Through its 4 Cl, Co shares a face with 1 Tl, and edges with 3 Tl. That count leaves out K.", "Occupations of the d shells' natural orbitals, out of 1 for each spin, with U = 2.3 eV on Co: Co, majority 1.00 × 4, 0.99 and minority 0.99 × 2, 0.12, 0.11 × 2.", "The electrons with a U may settle in several states, and this is the lowest that a search found in this cell."]}, "run_times": {"relaxation_and_ground_state": ["The learned potential PET-OMat, first guess at the structure, which DFT may not use (14 atoms): 10 s on 4 vCPUs (AMD EPYC).", "Our DFT code, r²SCAN+U+rVV10 single point, 7 runs (14 atoms, 24 k-points): from 18 s (light settings) to 44 s (spin-polarised, light settings) on 4 vCPUs (Intel Xeon), summing to 3.5 min.", "Our DFT code, r²SCAN+U+rVV10 single point, 11 runs (spin-polarised, light settings): from 9 s (28 atoms, 12 k-points) to 23 s (28 atoms, 16 k-points) on 16 vCPUs (Intel Xeon), summing to 2.5 min.", "Our DFT code, r²SCAN+U+rVV10 search for the lowest filling of the orbitals (14 atoms, 6 k-points, spin-polarised, light settings): 3.1 min on 4 vCPUs (Intel Xeon).", "Our DFT code, r²SCAN+U+rVV10 search for the lowest filling of the orbitals (28 atoms, 9 k-points, spin-polarised, light settings): 22 s on 16 vCPUs (Intel Xeon).", "Our DFT code, r²SCAN+U+rVV10 relaxation, 4 runs (spin-polarised): from 18 s (14 atoms, 24 k-points, 7 steps) to 36 s (14 atoms, 96 k-points, 2 steps) on 16 vCPUs, summing to 1.8 min.", "Our DFT code, r²SCAN+U+rVV10 single point with band energies, 4 runs (28 atoms, spin-polarised): from 31 s (12 k-points, bands at 14 k-points) to 2.1 min (48 k-points, bands at 69 k-points) on 16 vCPUs (Intel Xeon), summing to 5.7 min.", "Our DFT code, r²SCAN+U+rVV10+SOC single point with band energies (28 atoms, 12 k-points, bands at 14 k-points): 2.5 min on 16 vCPUs (Intel Xeon).", "Together these used 3.9 vCPU-hours."]}}